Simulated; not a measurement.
{"formula": "Sr3MgPtO6", "space_group": "R-3c", "property": "point defect", "of": {"defect": "O vacancy"}, "method": {"name": "DD-RSH-CAM supercell at one k-point, with the atoms held where r²SCAN left them after a search in PBEsol, and corrected for its size", "program": "VASP 6.6.1, with our DFT code for the band gap and the permittivities, and pydefect 0.10.1 for the correction", "known_error": "Seven anion vacancies' levels were 0.2 eV from measured ones on average."}, "notes": ["Charges from +2 to 0 were calculated, in a supercell of 66 atoms whose images lie 9.6 Å apart. There, at one mean-value k-point, away from Γ, VASP relaxed six defect structures with PBEsol, and then, with r²SCAN, the best at each charge that the defect held. A relaxation stops, often at its first step in the second functional, once it is predicted to gain under 4 meV more in the first or 8 meV in the second, and that gain is counted. One that runs out of steps may have up to 50 meV left. The size correction (after Kumagai and Oba) uses a static permittivity of 11.6 to 11.9 by axis.", "The remaining notes are on the crystal's structure and ground state.", "In our tests on compounds of Rh, Ir, Pd, Pt or Au with oxygen or a halogen, the gap in r²SCAN was typically 30 to 50% narrower than HSE06's, which may itself be too wide."], "caution": "Some of these results are doubtful; see the notes after them.", "structure": {"cell": {"a": 9.637, "c": 11.114}, "sites": [["Sr", "18e", 0.3655, 0, 0.25], ["Mg", "6a", 0, 0, 0.25], ["Pt", "6b", 0, 0, 0], ["O", "36f", 0.0211, 0.1724, 0.3841]], "relaxed_in": "r²SCAN", "starting_structure": "a measured one from the Crystallography Open Database"}, "values": {"host_band_gap_eV": 6.13, "stable_charges": [2, 1, 0], "further_charges_may_be_stable": true, "transition_levels": [{"charges": "+2/+1", "above_valence_band_eV": 1.23, "below_conduction_band_eV": 4.9}, {"charges": "+1/0", "above_valence_band_eV": 2.45, "below_conduction_band_eV": 3.69}]}, "ground_state": {"method": "r²SCAN", "program": "our DFT code", "energy_above_hull_meV_per_atom": 0, "magnetic_order": "none"}, "notes_on_the_results": {"notes": ["VASP then ran DD-RSH-CAM on three of the defect's structures and on the perfect cell, with the atoms held. Those are the states that were stable in r²SCAN or might become so, and the hybrid hasn't tested any other charge. The valence-band top is the perfect cell's highest level, moved by r²SCAN's step from its k-point to the true top, and the gap of 6.1 eV is DD-RSH-CAM's by our DFT code. These values leave out spin–orbit coupling, which narrows the ground state's gap by 0.07 eV. DD-RSH-CAM's share of exact exchange falls from 100% at short range to 24% at long range, which is the inverse of the crystal's electronic permittivity, and is half way between at 0.3 Å. Where a band edge is made of d levels whose shell isn't full, DD-RSH-CAM's gap can be far too wide: by 1 to 3 eV in the monoxides from MnO to NiO (Liu et al., 2020, J. Phys.: Condens. Matter 32, 015502). In our tests it is 0.7 eV too wide in TiO₂, whose shell is empty, and in LiCoO₂, whose cobalt has no moment, it is 6.5 eV where HSE06 gives 4.2.", "As the Fermi level rises through the gap, the defect's charge goes from +2 to +1, then 0. (+2/+1) lies 1.23 eV above the valence-band top and 4.90 eV below the conduction-band bottom. (+1/0) lies 2.45 eV above the valence-band top and 3.69 eV below the conduction-band bottom. No negative state was found to be stable in the gap.", "Counting from the valence-band top, the study from r²SCAN's energies, in HSE06's gap of 4.5 eV, has (+2/+1) at 0.41 eV; (+1/0) at 1.43 eV. That puts (+2/+1) 4.08 eV and (+1/0) 3.06 eV below HSE06's conduction-band bottom.", "At a charge of +2, its nearest Pt (at first 2.03 Å away) moves by under 0.05 Å on average, its nearest Mg (at first 2.16 Å away) moves about 0.3 Å outwards, and its nearest Sr (at first 2.47 Å away) moves about 0.15 Å outwards. At a charge of +1, with one unpaired electron and 88% of the atoms' spin on one O and one Pt, its nearest Pt (at first 2.03 Å away) moves about 0.15 Å inwards, its nearest Mg (at first 2.16 Å away) moves about 0.25 Å outwards, and its nearest Sr (at first 2.47 Å away) moves about 0.1 Å outwards. At a charge of 0, its nearest Pt (at first 2.03 Å away) moves about 0.3 Å inwards, its nearest Mg (at first 2.16 Å away) moves about 0.2 Å outwards, and its nearest Sr (at first 2.47 Å away) moves about 0.1 Å outwards.", "At a charge of +2, DD-RSH-CAM leaves a force of 0.8 eV/Å, net of any in the perfect cell, on an atom, so that state might gain up to some tenths of an eV by relaxing.", "No run was made at a negative charge, since the search stops where PBEsol shows no level of the defect's own for more electrons, so such a state isn't ruled out.", "In the study in r²SCAN, the last hole at a charge of +2 is bound hardly more deeply, if at all, than one that traps itself in the perfect crystal, which gains 0.37 eV with its self-interaction avoided. So it may belong or pass to the host, and that charge may not be stable."]}, "run_times": {"this_property": ["Our DFT code, r²SCAN DFPT permittivity and Born charges with their ground state (22 atoms, 32 k-points, further k-points of its own for the field's response): 15 s on 16 vCPUs (AMD EPYC).", "Our DFT code, RPA@r²SCAN dielectric matrix at one q-point with its ground state (22 atoms, 4 k-points, 1,243 empty bands, 150 eV screening cutoff): 32 s on 16 vCPUs (AMD EPYC).", "Our DFT code, DD-RSH-CAM single point (22 atoms, 3×3×3 k-mesh): 46 s on 16 vCPUs (AMD EPYC).", "Our DFT code, DD-RSH-CAM's screened stand-in single point with band energies (22 atoms, 3×3×3 k-mesh, bands at 3 k-points): 1.9 min on 16 vCPUs (AMD EPYC).", "Our DFT code, r²SCAN single point (22 atoms, 32 k-points): 12 s on 4 vCPUs (AMD EPYC).", "Our DFT code, HSE06 single point with band energies (22 atoms, 3×3×3 k-mesh, bands at 3 k-points): 65 s on 16 vCPUs (AMD EPYC).", "Our DFT code, r²SCAN single point with band energies (22 atoms, 80 k-points, bands at 4 k-points): 21 s on 4 vCPUs (AMD EPYC).", "Our DFT code, r²SCAN DFPT Γ-point phonons, permittivity and Born charges with their ground state (22 atoms, 32 k-points, further k-points of its own for the field's response): 38 s on 16 vCPUs (AMD EPYC).", "pydefect, finite-size charge corrections, 8 runs: 2 to 3 s each on 4 vCPUs (AMD EPYC), summing to 18 s.", "Its runs, timed or not, include those on the perfect crystal, and the semilocal search for the defect's structures."]}}